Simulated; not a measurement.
{"material": "amorphous SiO₂/largely crystalline HfO₂ with an oxide layer of 50% Hg and 50% Lu", "family": "dipole layers between amorphous silica and largely crystalline hafnia", "design": {"dopant": "Lu", "codopant": "Hg", "share": 50}, "added_cations_1e14_per_cm2": {"Hg": 3.63, "Lu": 3.63}, "method": "Learned potentials made this structure. NEP89 quenched the two films, and PET-MAD relaxed them, and then, with every mass set to 25 u, melted the middle of the stack at 5000 K, held it at 3200 K for 4.5 ps, cooled it to 1400 K in 9 ps and then to 100 K, and relaxed it. r²SCAN at 500 eV (PAW, Γ point, dipole correction) then relaxed it for up to 12 steps, towards 0.12 eV/Å. Atoms tagged 0 stayed where the potentials put them, and those tagged 2 moved as one body. The undoped stacks' and crystalline oxides' values were calculated beforehand in the DFT code, with the same PAW files. A threshold shift is the vacuum step of a blank, which is the same stack with a layer of HfO₂, less this stack's.", "check_against_measurements": "This method missed its check: for six elements, differences between mean shifts were 0.32 V off, where 0.25 was allowed and predicting no change gives 0.44. That supports a large change's direction, and not its size. The other quantities are unchecked. No measured shift was compared for Hg. No measured shift was compared for Lu.", "limits": "There is no silicon channel, gate metal or fixed charge, and the layer was put at the interface by hand. The potentials have no explicit long-range electrostatics. PET-MAD's energies favour large dipoles more than r²SCAN's do, so it probably exaggerates differences between layers. The slab's free faces can set its gap. The melt's height is fixed by an assumed volume for each oxide, which the added thickness mostly repeats.", "note": "This is one small glass. Its step scatters from glass to glass by 0.6 to 1.2 V, depending on the layer, so only the mean of many is a prediction. A state's shares are as the DFT code divides it among the atoms, and another division would give other shares.", "zero_of_the_shifts": "The blank only adds HfO₂ to HfO₂, which should shift nothing, yet its vacuum step lies 0.26 ± 0.05 V from that of the stack with no layer, for an unknown cause. So the zero of these shifts is unsure by about that much, and those from the blank were mostly more negative than the measured ones.", "r2SCAN": {"vacuum_step_hafnia_less_silica_eV": -0.951, "slab_gap_eV": 2.593, "highest_filled_state_shares": {"Si": 0.01, "O": 0.88, "Hf": 0.01, "Lu": 0.06, "Hg": 0.04}, "lowest_empty_state_shares": {"Si": 0.01, "O": 0.47, "Hf": 0.05, "Lu": 0.02, "Hg": 0.45}, "threshold_shift_V": -0.576, "largest_force_left_eV_per_angstrom": 2.076, "dopants": {"Hg": {"effective_coordination_number": 2.27, "oxygen_bond_angstrom": 2.052, "share_of_its_oxygens_on_Si": 0.6, "share_of_its_oxygens_on_Hf": 0.6}, "Lu": {"effective_coordination_number": 5.35, "oxygen_bond_angstrom": 2.213, "share_of_its_oxygens_on_Si": 0.42, "share_of_its_oxygens_on_Hf": 0.68}}, "Si_O_Si_bridges": 41, "oxygens_on_one_Si": 14, "O_O_bonds": 0}, "structure_from_the_learned_potentials": {"cell_angstrom": [10.5, 10.5, 29.0], "elements": "Si Si O O Si O Si O Si Si O O O O O O Si O O Si O O Si O O O O O Si O O O O Si O O Si Si O O Si O Si Si O O Si Si O O O O O O Si O O O O O O O Si O O Si O Si Si O O Si O O O Hf Hf O Hf Hf O Hf Hf O O O O O O Hf O O O O O O O O O Hf Hf O O O Hf Hf O O O Hf O O O O Hf O Hf O O Hf Hf O Hf Hf Hf Hf O O O O O Hf O Hf O O O O O Hf O O O Hf Lu O O O Lu O Lu Hg Lu O O O O Hg Hg Hg O O", "tags": "101011110001111000100001101100000001100111100011101010011100011000010001112212221112122122111221222121121112122221211122121121211122221121211122111111111111111111", "positions_angstrom": [[10.173, 4.153, 11.748], [3.743, 7.962, 6.121], [7.192, 6.747, 15.524], [6.683, 7.696, 8.016], [9.312, 6.907, 11.767], [1.436, 8.133, 9.261], [8.574, 1.803, 13.172], [2.68, 5.626, 9.177], [7.82, 4.75, 7.174], [2.595, 2.684, 7.451], [5.491, 1.182, 6.288], [6.957, 3.92, 15.642], [2.188, 6.224, 16.64], [0.096, 3.993, 15.143], [6.292, 9.592, 10.162], [7.615, 5.301, 8.693], [2.109, 6.927, 8.431], [10.08, 1.79, 8.287], [6.091, 6.926, 10.383], [6.416, 6.373, 8.901], [4.412, 10.348, 8.25], [3.906, 3.559, 7.77], [4.159, 0.345, 6.713], [6.998, 2.198, 13.289], [8.085, 7.944, 11.58], [9.396, 4.462, 7.011], [5.614, 3.981, 18.188], [4.443, 0.931, 10.617], [6.806, 7.455, 6.405], [1.114, 6.364, 7.299], [6.284, 1.548, 8.784], [2.072, 2.208, 8.887], [2.573, 7.153, 5.269], [4.028, 4.717, 8.891], [5.128, 5.672, 8.238], [0.021, 3.627, 10.198], [10.332, 8.27, 9.44], [6.64, 1.864, 7.219], [7.368, 5.939, 6.149], [5.873, 8.488, 12.627], [10.103, 8.904, 13.807], [10.148, 7.446, 13.066], [10.16, 0.103, 11.429], [9.496, 8.738, 6.477], [3.752, 9.564, 5.821], [1.523, 3.654, 6.777], [1.404, 3.105, 14.973], [0.556, 2.237, 9.522], [4.396, 4.145, 10.364], [0.493, 5.216, 5.081], [0.37, 4.261, 18.323], [6.892, 3.44, 6.942], [1.024, 4.714, 12.422], [9.544, 8.254, 8.038], [1.056, 6.641, 5.707], [10.067, 6.973, 10.339], [9.878, 9.598, 10.205], [0.607, 1.218, 10.772], [3.296, 7.754, 7.686], [2.926, 1.389, 6.56], [8.011, 1.134, 6.821], [0.38, 9.891, 12.702], [3.171, 4.981, 16.386], [10.473, 7.84, 5.524], [5.292, 7.533, 5.789], [9.605, 1.288, 6.793], [10.063, 10.273, 6.411], [5.39, 0.304, 9.465], [0.107, 3.94, 6.073], [7.954, 8.522, 5.934], [10.096, 2.412, 5.685], [6.536, 8.296, 11.186], [8.189, 1.573, 17.234], [5.403, 0.9, 18.031], [1.802, 4.093, 22.102], [8.522, 0.592, 23.484], [1.629, 6.006, 18.574], [4.521, 7.598, 21.908], [3.275, 0.594, 23.493], [5.936, 2.344, 22.383], [5.653, 7.133, 18.052], [1.547, 9.323, 18.248], [6.923, 2.467, 18.509], [9.773, 4.096, 21.897], [0.444, 2.202, 20.222], [9.772, 0.595, 21.901], [4.571, 2.347, 23.86], [8.427, 2.36, 19.849], [4.521, 0.598, 21.905], [0.689, 5.844, 22.383], [0.41, 5.904, 20.304], [8.428, 6.076, 19.726], [5.234, 9.354, 20.198], [9.77, 7.595, 21.898], [1.802, 7.596, 22.103], [2.819, 7.934, 18.884], [9.82, 2.347, 23.857], [7.38, 9.345, 23.907], [7.379, 5.84, 23.912], [4.796, 10.052, 16.445], [5.936, 9.344, 22.385], [8.558, 9.194, 14.2], [2.987, 4.176, 17.848], [2.129, 2.344, 23.919], [9.479, 7.729, 19.824], [9.592, 0.573, 19.774], [6.833, 9.804, 16.022], [2.13, 9.345, 23.918], [8.439, 9.425, 19.585], [3.274, 7.594, 23.495], [7.051, 0.594, 22.092], [4.521, 4.102, 21.908], [1.801, 0.594, 22.105], [2.766, 9.762, 16.667], [0.688, 2.344, 22.387], [5.769, 2.318, 20.27], [6.407, 5.607, 16.981], [1.425, 1.979, 16.256], [9.82, 9.34, 23.858], [8.525, 7.591, 23.484], [4.37, 4.174, 19.747], [7.378, 2.342, 23.906], [4.38, 0.735, 19.809], [4.616, 7.429, 19.709], [0.688, 9.343, 22.386], [6.644, 8.345, 14.578], [7.052, 4.094, 22.093], [3.172, 5.764, 19.871], [2.768, 4.011, 15.144], [2.61, 0.32, 19.046], [7.048, 7.592, 22.1], [3.274, 4.094, 23.494], [9.82, 5.842, 23.854], [8.524, 4.092, 23.482], [3.269, 2.527, 19.907], [8.123, 4.202, 17.972], [4.571, 5.845, 23.869], [9.052, 1.483, 14.685], [2.128, 5.845, 23.914], [9.414, 4.333, 19.697], [0.487, 9.404, 20.262], [5.657, 5.775, 20.37], [4.573, 9.347, 23.864], [5.934, 5.842, 22.391], [8.911, 10.406, 16.157], [1.664, 2.082, 13.752], [4.763, 8.57, 15.146], [8.745, 0.639, 12.02], [8.922, 3.318, 16.127], [4.235, 0.959, 15.156], [1.679, 2.384, 18.473], [2.808, 4.417, 11.6], [2.007, 0.379, 14.936], [0.357, 9.381, 15.166], [0.239, 7.623, 18.229], [10.477, 0.239, 17.957], [9.028, 5.328, 11.861], [5.48, 2.594, 15.327], [5.675, 1.626, 11.967], [3.496, 6.814, 13.424], [4.685, 5.374, 16.043], [9.469, 2.982, 12.577]]}, "structure_after_r2SCAN": {"cell_angstrom": [10.5, 10.5, 29.0], "elements": "Si Si O O Si O Si O Si Si O O O O O O Si O O Si O O Si O O O O O Si O O O O Si O O Si Si O O Si O Si Si O O Si Si O O O O O O Si O O O O O O O Si O O Si O Si Si O O Si O O O Hf Hf O Hf Hf O Hf Hf O O O O O O Hf O O O O O O O O O Hf Hf O O O Hf Hf O O O Hf O O O O Hf O Hf O O Hf Hf O Hf Hf Hf Hf O O O O O Hf O Hf O O O O O Hf O O O Hf Lu O O O Lu O Lu Hg Lu O O O O Hg Hg Hg O O", "tags": "101011110001111000100001101100000001100111100011101010011100011000010001112212221112122122111221222121121112122221211122121121211122221121211122111111111111111111", "positions_angstrom": [[10.11, 4.277, 11.617], [3.743, 7.962, 6.121], [6.593, 7.053, 15.453], [6.683, 7.696, 8.016], [9.21, 6.994, 11.811], [1.42, 8.11, 9.281], [8.442, 1.959, 12.957], [2.678, 5.618, 9.156], [7.82, 4.75, 7.174], [2.595, 2.684, 7.451], [5.491, 1.182, 6.288], [6.194, 4.49, 15.23], [1.326, 6.399, 16.088], [-0.448, 4.157, 14.807], [6.299, 9.603, 10.072], [7.615, 5.301, 8.693], [2.109, 6.927, 8.431], [10.08, 1.79, 8.287], [6.062, 6.907, 10.371], [6.416, 6.373, 8.901], [4.412, 10.348, 8.25], [3.906, 3.559, 7.77], [4.159, 0.345, 6.713], [6.941, 2.562, 13.092], [7.975, 8.014, 11.606], [9.396, 4.462, 7.011], [4.829, 4.336, 17.814], [4.408, 0.928, 10.59], [6.806, 7.455, 6.405], [1.114, 6.364, 7.299], [6.284, 1.548, 8.784], [2.072, 2.208, 8.887], [2.573, 7.153, 5.269], [4.028, 4.717, 8.891], [5.128, 5.672, 8.238], [0.072, 3.724, 10.099], [10.32, 8.284, 9.449], [6.64, 1.864, 7.219], [7.368, 5.939, 6.149], [5.625, 8.548, 12.424], [9.782, 9.048, 13.881], [9.95, 7.587, 13.164], [10.024, 0.186, 11.396], [9.496, 8.738, 6.477], [3.752, 9.564, 5.821], [1.523, 3.654, 6.777], [0.897, 3.323, 14.632], [0.549, 2.276, 9.5], [4.344, 4.133, 10.384], [0.493, 5.216, 5.081], [-0.479, 4.569, 17.891], [6.892, 3.44, 6.942], [0.933, 4.91, 12.307], [9.544, 8.254, 8.038], [1.056, 6.641, 5.707], [10.018, 7.045, 10.415], [9.87, 9.608, 10.227], [0.528, 1.261, 10.758], [3.296, 7.754, 7.686], [2.926, 1.389, 6.56], [8.011, 1.134, 6.821], [0.137, 10.051, 12.803], [2.47, 5.2, 16.104], [10.473, 7.84, 5.524], [5.292, 7.533, 5.789], [9.605, 1.288, 6.793], [10.063, 10.273, 6.411], [5.381, 0.319, 9.45], [0.107, 3.94, 6.073], [7.954, 8.522, 5.934], [10.096, 2.412, 5.685], [6.459, 8.322, 11.089], [7.276, 1.964, 16.654], [4.663, 1.247, 17.676], [0.898, 4.456, 21.676], [7.617, 0.955, 23.058], [0.765, 6.35, 18.196], [3.616, 7.961, 21.483], [2.37, 0.957, 23.068], [5.031, 2.707, 21.957], [4.815, 7.692, 17.644], [0.773, 9.666, 17.661], [6.112, 2.788, 18.108], [8.868, 4.459, 21.472], [-0.405, 2.572, 19.813], [8.867, 0.958, 21.476], [3.666, 2.71, 23.434], [7.607, 2.666, 19.398], [3.616, 0.961, 21.48], [-0.216, 6.207, 21.958], [-0.498, 6.284, 19.826], [7.568, 6.493, 18.91], [4.361, 9.711, 19.763], [8.865, 7.958, 21.473], [0.897, 7.959, 21.678], [1.936, 8.205, 18.348], [8.915, 2.71, 23.432], [6.475, 9.708, 23.482], [6.474, 6.203, 23.487], [4.323, 10.458, 16.179], [5.031, 9.707, 21.96], [8.209, 9.342, 14.124], [2.158, 4.515, 17.52], [1.224, 2.708, 23.493], [8.636, 8.114, 19.314], [8.824, 0.934, 19.408], [6.256, 10.022, 15.735], [1.225, 9.708, 23.492], [7.712, 9.83, 18.735], [2.369, 7.957, 23.07], [6.146, 0.957, 21.666], [3.616, 4.465, 21.482], [0.896, 0.957, 21.68], [2.356, 9.948, 16.287], [-0.216, 2.707, 21.961], [4.911, 2.683, 19.845], [5.788, 6.028, 16.96], [1.033, 2.227, 15.898], [8.916, 9.704, 23.432], [7.62, 7.954, 23.059], [3.52, 4.519, 19.378], [6.473, 2.705, 23.481], [3.529, 1.092, 19.436], [3.726, 7.797, 19.31], [-0.217, 9.706, 21.961], [6.283, 8.583, 14.337], [6.147, 4.457, 21.667], [2.286, 6.108, 19.485], [2.267, 4.261, 14.793], [1.824, 0.596, 18.568], [6.143, 7.955, 21.674], [2.369, 4.457, 23.069], [8.915, 6.205, 23.429], [7.619, 4.455, 23.057], [2.415, 2.85, 19.501], [7.359, 4.45, 17.549], [3.666, 6.208, 23.444], [8.851, 1.619, 14.479], [1.223, 6.208, 23.489], [8.579, 4.708, 19.254], [-0.392, 9.745, 19.809], [4.795, 6.143, 19.892], [3.668, 9.71, 23.438], [5.029, 6.205, 21.965], [8.297, 10.727, 16.044], [1.248, 2.332, 13.405], [4.235, 9.046, 14.582], [8.565, 0.724, 11.868], [8.158, 3.687, 15.652], [3.754, 1.304, 14.844], [0.848, 2.654, 18.081], [2.678, 4.452, 11.507], [1.57, 0.641, 14.58], [-0.032, 9.533, 15.274], [-0.566, 7.989, 17.75], [9.819, 0.804, 17.579], [8.936, 5.409, 11.862], [4.903, 3.002, 14.934], [5.582, 1.901, 11.83], [2.604, 7.76, 15.043], [3.947, 5.835, 15.921], [9.399, 3.024, 12.277]]}, "run_times": ["melt and quench of 2 cells with the learned potential PET-MAD, 64 runs (162 atoms): 2,402 to 5,779 s each on 4 vCPUs (AMD EPYC, Intel Xeon).", "r²SCAN relaxation, 122 runs (162 atoms): 155 to 1,559 s each on 16 vCPUs (AMD EPYC, Intel Xeon).", "HSE06 single point, 3 runs (162 atoms): 502 to 911 s each on 16 vCPUs (AMD EPYC, Intel Xeon)."]}